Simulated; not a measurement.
{"formula": "CuAu4ZnAl2", "space_group": "R-3m", "property": "plasma frequency and Fermi velocity", "method": {"name": "r²SCAN", "program": "The DFT code and BoltzTraP2 26.3.1", "known_error": "In our tests on 28 metals, its plasma frequencies missed the measured ones by 13% in the median and were mostly too high, most of all in the magnets Fe and FeSn, at 1.7 and 2.6 times the measured."}, "notes": ["BoltzTraP2 interpolated the bands from 169 irreducible k-points. The sums over the Fermi surface are at 300 K, without spin–orbit coupling. The plasma frequency is Drude's, unscreened. All electrons are taken to have one mean free path λ, which isn't calculated. Correlations that make electrons heavier are left out."], "structure": {"cell": {"a": 4.432, "c": 21.786}, "sites": [["Cu", "3a", 0, 0, 0], ["Au", "6c", 0, 0, 0.1252], ["Au", "6c", 0, 0, 0.3755], ["Zn", "3b", 0, 0, 0.5], ["Al", "6c", 0, 0, 0.2528]], "relaxed_in": "r²SCAN", "starting_structure": "a calculated one from the Alexandria database"}, "values": {"plasma_frequency_eV": 8.77, "rms_fermi_velocity_1e5_m_per_s": 14.6, "resistivity_times_mean_free_path_1e-16_ohm_m2": 9.47, "lowest_plasma_frequency_eV": 8.68, "highest_plasma_frequency_eV": 8.82, "resistivity_times_mean_free_path_along_best_axis_1e-16_ohm_m2": 9.28, "resistivity_times_mean_free_path_along_worst_axis_1e-16_ohm_m2": 9.87}, "ground_state": {"method": "r²SCAN", "program": "dft", "energy_above_hull_meV_per_atom": 32, "magnetic_order": "none"}, "notes_on_the_results": {"notes": ["The plasma frequency is 8.82 eV in the ab plane and 8.68 along c, with a root mean square of 8.77. On their own k-mesh, these sums have 0.21 states per eV and atom at the Fermi level.", "The resistivity times λ is 9.28 × 10⁻¹⁶ Ω m² in the ab plane and 9.87 along c, with a harmonic mean of 9.47."]}, "run_times": {"this_property": ["r²SCAN single point with band energies, 2 runs (8 atoms, 392 k-points): 16 s (bands at 88 k-points) and 23 s (bands at 169 k-points) on 4 vCPUs (AMD EPYC).", "r²SCAN single point with band energies (8 atoms, 392 k-points, bands at 320 k-points): 13 s on 16 vCPUs (AMD EPYC).", "BoltzTraP2, band interpolation and Boltzmann transport, 2 runs (8 atoms, 5 bands): 11 s (88 irreducible k-points) and 11 s (169 irreducible k-points) on 4 vCPUs (AMD EPYC).", "Together these used 7.5 vCPU-minutes."]}}